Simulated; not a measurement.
{"material": "Fd-3m ZrW₂(100) on I4₁md NbP(001)", "family": "joints between two conductors", "design": {"substrate": "NbP", "film": "ZrW2", "fit": 1}, "method": "One abrupt interface between two stoichiometric slabs in vacuum, at 0 K, with the film strained to the substrate. Indices are on the axes of each space group's standard setting. Each crystal was relaxed beforehand in r²SCAN+rVV10 in VASP. The learned potential PET-MAD ranked its faces and endings, and with D3 chose the arrangement, and but for magnetic metals and some other magnets set the film's thinning and inner displacements and each slab's far face, which DFT holds as they are. On earlier builds of our DFT code (PAW, 480 eV, dipole correction), r²SCAN+rVV10 first relaxed up to 6 Å on each side of the interface, and the same atoms of each slab alone, for up to three pairs of endings. The reported pair is the one that then had the highest work of separation less the cost of its two cuts, which is the potential's less what the bare slabs gain in DFT. The (001) of NbP is cut with its metal outermost. Wherever its bare slab's outer plane isn't yet wholly of P, the method starts that slab again with its outer bilayer slid and turned over, so that each Nb lies over an atom of P in the next bilayer, and each P over one of Nb. The film is then joined to the substrate again. PET-MAD, with D3, tries 48 placings of the two relaxed slabs as rigid bodies, and r²SCAN+rVV10 relaxes the best. That cell ends 1.00 J/m² below the first, so it's reported, and its positions from the learned potential are that placing's. In the reported joined cell, NbP's outer plane is wholly of P. The other bare slab is the search's own, and may not be its lowest.", "check_against_measurements": {"summary": "The works were compared with published values for 30 pairs. The 6 pairs of solid elements, whose values rest on estimated surface energies, were 0.27 J/m² off (root mean square), but the 24 of a metal on a carbide, nitride or boride, mostly measured as liquid drops and then raised by 28% (the median by which the solid metals' calculated surface energies exceed their liquids' measured surface tensions), were 1.3 J/m² too high on average, and their differences hardly beat predicting none (1.15 against 1.26 J/m²). The work functions of 41 faces, nearly all of elements, were 0.31 eV off, and 0.11 eV too low on average. Works between other compounds, and the distance, are unchecked. About a fifth of the library was added after this comparison: most of its magnets, ordered alloys and semimetals, every crystal of over 24 atoms, and those with Pr, Nd or a noble gas.", "properties": {"work of separation": {"bar": "missed, with an error in a change of 1.18 J/m², against a bar of 0.45 and 1.44 for predicting no change", "least_change_taken_as_resolved": "1.45 J/m²"}, "contact potential": {"bar": "missed, with an error in a change of 0.41 eV, against a bar of 0.30 and 0.82 for predicting no change", "least_change_taken_as_resolved": "0.45 eV"}}}, "warnings": ["Nothing tests how far the two crystals would react in time, or whether this interface could be grown. Other faces, endings or oxygen contents can give very different values."], "caution": "Some of these results are doubtful; see the notes after them.", "substrate": {"formula": "NbP", "space_group": "I4_1md", "lattice_lengths_A": [3.334, 3.334, 11.399], "face": "(001)", "cells_in_the_ending": 1, "outer_planes_before_relaxing": "Nb, P at 0.9 Å, Nb at 2.8 Å", "on_the_relaxed_bare_face": "each element's outermost atom lies at a depth of 0.0 Å for P and 0.8 Å for Nb", "bare_work_function_eV": 4.59}, "film": {"formula": "ZrW2", "space_group": "Fd-3m", "lattice_lengths_A": [7.607, 7.607, 7.607], "face": "(100)", "cells_in_the_ending": 1, "outer_planes_before_relaxing": "W₂, Zr at 1.0 Å, W₂ at 1.9 Å, Zr at 2.9 Å", "on_the_relaxed_bare_face": "each element's outermost atom lies at a depth of 0.0 Å for W and 0.8 Å for Zr", "note": "The lattice lengths are the unstrained crystal's, and the bare levels the strained film's.", "bare_work_function_eV": 4.16}, "fit": "2 cells of ZrW₂(100) on 5 of NbP(001), with [010] along [2-10], in 55.6 Å² and 92 atoms; the film is strained by −2.0% and −2.0% in the plane and +1.9% along its normal", "values": {"work_of_separation_J_per_m2": 4.01, "shortest_distance_across_A": 2.36, "contact_potential_eV": -0.43}, "standard_errors": {}, "definitions": {"work_of_separation_J_per_m2": "The energy to part the interface into two relaxed slabs, with the film still strained.", "shortest_distance_across_A": "The shortest distance between an atom of the substrate and one of the film.", "contact_potential_eV": "The film's work function less the substrate's, on the bare faces that join."}, "search": ["the learned potential PET-MAD, with D3's dispersion, relaxed 32 placings of 2 pairs of endings, and has a work of separation of 4.63 J/m² for the first joined cell, against its own bare slabs", "NbP ends, before relaxing and in one cell of its face, in Nb, P at 0.9 Å, Nb at 2.8 Å", "ZrW₂ ends, before relaxing and in one cell of its face, in W₂, Zr at 1.0 Å, W₂ at 1.9 Å, Zr at 2.9 Å"], "other_endings": ["ranked 0.20 J/m² behind, before the first pair was started again, was the pair with ZrW₂ ending in Zr, W₂ at 1.0 Å, Zr at 1.9 Å, W₂ at 2.9 Å", "only the first pair of endings was started again, so the others' values aren't given"], "bonding": "shortest distance across 2.36 Å (W–P, the film's atom first); contacts within 1.17 times their covalent radii and 0.7 Å of both atoms' shortest: W–P 14.4 per nm² at 2.36–2.64 Å, Zr–P 7.2 per nm² at 2.88–2.89 Å, W–Nb 7.2 per nm² at 2.91–2.92 Å", "structure": {"cell_A": [[3.334, 6.669, 0.0], [-6.669, 3.334, 0.0], [0.0, 0.0, 40.32]], "symbols": "P Nb P Nb P Nb P Nb P Nb P Nb P Nb P Nb P Nb P Nb P Nb P Nb P Nb P Nb P Nb P Nb P Nb P Nb P Nb P Nb P Nb P Nb P Nb P Nb P Nb Zr W W Zr W W Zr W W Zr W W Zr W W Zr W W Zr W W Zr W W Zr W W Zr W W Zr W W Zr W W Zr W W Zr W W", "substrate_atoms": 50, "positions_from_the_learned_potential_A": [[-1.67, 4.99, 7.05], [0.0, 6.66, 7.94], [-3.33, 4.99, 9.87], [-1.67, 6.66, 10.84], [-3.33, 3.33, 12.73], [-1.67, 5.0, 13.67], [-1.67, 3.33, 15.57], [0.0, 5.0, 16.44], [-0.0, 8.34, 19.15], [1.67, 6.67, 18.31], [-1.67, 8.33, 7.05], [-3.33, 3.33, 7.94], [-3.33, 8.33, 9.87], [-5.0, 3.33, 10.84], [-3.33, 6.67, 12.73], [-1.67, 8.34, 13.67], [-1.67, 6.67, 15.57], [-3.33, 1.67, 16.44], [-0.0, 5.0, 19.15], [-1.67, 3.33, 18.31], [-5.0, 4.99, 7.05], [-3.33, 6.66, 7.94], [0.0, 1.66, 9.87], [-5.0, 6.66, 10.84], [-6.67, 3.33, 12.73], [-5.0, 5.0, 13.67], [-5.0, 3.33, 15.57], [-3.33, 5.0, 16.44], [-0.0, 1.67, 19.15], [-1.67, 6.67, 18.31], [1.67, 4.99, 7.05], [-3.33, 9.99, 7.94], [0.0, 4.99, 9.87], [1.67, 6.66, 10.84], [-0.0, 3.33, 12.73], [1.67, 5.0, 13.67], [-5.0, 6.67, 15.57], [-3.33, 8.34, 16.44], [-3.33, 8.34, 19.15], [-5.0, 3.33, 18.31], [-1.67, 1.66, 7.05], [0.0, 3.33, 7.94], [0.0, 8.33, 9.87], [-1.67, 3.33, 10.84], [-0.0, 6.67, 12.73], [-1.67, 1.67, 13.67], [1.67, 6.67, 15.57], [0.0, 1.67, 16.44], [-3.33, 5.0, 19.15], [1.67, 3.33, 18.31], [0.02, 5.03, 33.27], [-2.06, 2.94, 32.51], [-2.9, 5.45, 32.51], [-0.82, 7.52, 31.55], [-1.23, 4.6, 30.6], [-3.73, 3.77, 30.6], [-1.65, 1.69, 29.63], [-0.4, 6.28, 28.66], [-1.23, 8.77, 28.66], [-2.48, 4.18, 27.69], [0.44, 7.94, 26.72], [-0.4, 2.1, 26.72], [-4.98, 3.35, 25.75], [-2.06, 2.93, 24.77], [-2.9, 5.44, 24.77], [0.85, 2.52, 23.81], [-1.24, 4.6, 22.82], [-3.72, 3.77, 22.82], [-1.65, 1.68, 21.86], [-0.43, 6.36, 21.05], [-1.2, 8.68, 21.05], [-4.98, 3.36, 33.27], [-3.73, 7.94, 32.51], [2.1, 7.12, 32.51], [0.85, 2.52, 31.55], [-2.9, 9.61, 30.6], [1.27, 5.44, 30.6], [-3.32, 6.69, 29.63], [-5.4, 4.61, 28.66], [0.44, 3.77, 28.66], [2.52, 5.85, 27.69], [-4.57, 6.27, 26.72], [-2.07, 7.1, 26.72], [0.02, 5.02, 25.75], [-3.73, 7.93, 24.77], [2.1, 7.11, 24.77], [-0.81, 7.52, 23.81], [-2.91, 9.6, 22.82], [1.28, 5.44, 22.82], [-3.32, 6.69, 21.86], [-5.43, 4.69, 21.05], [0.47, 3.68, 21.05]], "relaxed_positions_A": [[-1.67, 4.99, 7.05], [0.0, 6.66, 7.94], [-3.33, 4.99, 9.87], [-1.67, 6.66, 10.84], [-3.33, 3.33, 12.73], [-1.67, 5.0, 13.67], [-1.68, 3.33, 15.58], [0.0, 5.0, 16.4], [0.1, 8.35, 19.2], [1.69, 6.67, 18.28], [-1.67, 8.33, 7.05], [-3.33, 3.33, 7.94], [-3.33, 8.33, 9.87], [-5.0, 3.33, 10.84], [-3.33, 6.67, 12.73], [-1.67, 8.34, 13.67], [-1.68, 6.66, 15.58], [-3.35, 1.66, 16.46], [0.0, 5.0, 18.94], [-1.68, 3.34, 18.28], [-5.0, 4.99, 7.05], [-3.33, 6.66, 7.94], [0.0, 1.66, 9.87], [-5.0, 6.66, 10.84], [-6.67, 3.33, 12.73], [-5.0, 5.0, 13.67], [-5.0, 3.33, 15.57], [-3.35, 5.01, 16.46], [-0.09, 1.66, 19.2], [-1.73, 6.7, 18.38], [1.67, 4.99, 7.05], [-3.33, 9.99, 7.94], [0.0, 4.99, 9.87], [1.67, 6.66, 10.84], [0.0, 3.33, 12.73], [1.67, 5.0, 13.67], [-4.98, 6.68, 15.58], [-3.32, 8.33, 16.46], [-3.36, 8.39, 19.34], [-5.0, 3.34, 18.35], [-1.67, 1.66, 7.05], [0.0, 3.33, 7.94], [0.0, 8.33, 9.87], [-1.67, 3.33, 10.84], [0.0, 6.67, 12.73], [-1.67, 1.67, 13.67], [1.68, 6.67, 15.58], [0.02, 1.67, 16.46], [-3.3, 4.95, 19.34], [1.74, 3.3, 18.38], [0.01, 5.01, 33.22], [-2.08, 2.92, 32.46], [-2.91, 5.44, 32.46], [-0.83, 7.51, 31.5], [-1.25, 4.59, 30.55], [-3.75, 3.76, 30.55], [-1.66, 1.67, 29.58], [-0.41, 6.26, 28.62], [-1.24, 8.75, 28.62], [-2.49, 4.17, 27.65], [0.42, 7.92, 26.68], [-0.41, 2.09, 26.68], [-5.0, 3.34, 25.72], [-2.08, 2.91, 24.72], [-2.9, 5.43, 24.72], [0.84, 2.52, 23.75], [-1.25, 4.6, 22.77], [-3.73, 3.71, 22.84], [-1.66, 1.67, 21.63], [-0.29, 6.34, 20.88], [-1.47, 8.69, 20.94], [-4.99, 3.35, 33.22], [-3.74, 7.92, 32.46], [2.09, 7.1, 32.46], [0.84, 2.51, 31.5], [-2.91, 9.59, 30.55], [1.26, 5.42, 30.55], [-3.33, 6.67, 29.58], [-5.42, 4.6, 28.62], [0.42, 3.75, 28.62], [2.51, 5.84, 27.65], [-4.58, 6.26, 26.68], [-2.08, 7.09, 26.68], [0.01, 5.01, 25.7], [-3.76, 7.92, 24.72], [2.09, 7.1, 24.72], [-0.83, 7.49, 23.75], [-2.93, 9.64, 22.84], [1.26, 5.42, 22.77], [-3.33, 6.67, 21.65], [-5.19, 4.65, 20.94], [0.3, 3.67, 20.88]], "largest_force_eV_per_A": 0.029}, "notes_on_the_results": {"warnings": ["The joined cell has rearranged, moving an atom of Nb in NbP by 2.0 Å, and another search could end elsewhere.", "Alone, the slab of NbP has rearranged, moving an atom of Nb by 2.0 Å, much as in the joined cell. Its bare levels are that slab's, and the work is measured against it.", "The new slab is one more start, and not a search of the face's reconstructions, and the second joined cell is one more placing. A lower joined cell would have a higher work, and could have another line-up and dipole. The comparison with measurements had each search's own bare slabs and joined cell, so it doesn't test a work that is found this way.", "The pairs of endings were ranked before this one was started again, and another could come first if it were too. The standard errors don't allow for that, or for a tie between endings."]}, "run_times": ["structure search with the learned potential PET-MAD and D3 (92 atoms): 157 s on 16 vCPUs (AMD EPYC).", "r²SCAN+rVV10 relaxation of a slab in our DFT code, 5 runs (42 to 92 atoms): 43 to 182 s each on 16 vCPUs (AMD EPYC, Intel Xeon).", "r²SCAN+rVV10 single point of a slab in our DFT code, 5 runs (42 to 92 atoms): 35 to 263 s each on 16 vCPUs (AMD EPYC, Intel Xeon).", "r²SCAN+rVV10 single point of a slab in our DFT code, 5 runs (42 to 92 atoms): 22 to 119 s each on 8 vCPUs (AMD EPYC).", "r²SCAN+rVV10 relaxation of a slab in our DFT code, 2 runs (50 to 92 atoms): 42 to 112 s each on 8 vCPUs (AMD EPYC).", "search of a film's placings with the learned potential PET-MAD and D3 (92 atoms): 53 s on 16 vCPUs (Intel Xeon)."]}